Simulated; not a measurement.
{"title": "Diffusion of Na through RuTi, by Ti vacancies", "series": ["Guests in RuTi, on the Ti site", "Na in intermetallic compounds, on a host atom's site"], "method": "Plane-wave PAW DFT in our DFT code, in a neutral periodic cell of the ideal crystal, of fixed size, at 0 K, with no zero-point energy or spin–orbit coupling. The learned potential PET-OMat-S 1.0 proposed starting structures, and gives none of the values. r²SCAN relaxed them with quicker settings: a 2×2×2 k-mesh, a smearing of 0.2 eV, coarser grids, larger cores for a host's late metals, and plane waves that fade out around 390 eV. r²SCAN's energies are single points at those structures, on a 5×5×5 mesh (interpolated from a coarser one) with that cutoff at 450 eV and a search for lower electronic and magnetic states, and are extrapolated from a smearing of 0.1 eV to none. PBEsol, RPBE and optB86b-vdW gave single points on the coarse mesh, with spin only where r²SCAN has moments and with those structures stretched to each one's own lattice, and take r²SCAN's correction for the mesh.", "search": "The potential found 9 forms and tried 43 paths between them. r²SCAN then made 9 relaxations, screened the saddles that could matter by single points, and made 2 climbing-image elastic bands, from bent starts. No saddle's vibrations were calculated. The search allows one vacancy, within 5.6 Å of the guest, and at most one host atom on a wrong site, so it leaves out clusters of vacancies. This is diffusion through the perfect lattice, while in a real film grain boundaries are often much faster.", "definitions": "The migration barrier is the highest saddle of the lowest path found on which the guest can travel without end, over the defect's lowest form. The pair has to travel as a whole, so the vacancy must also get round the guest, or leave it and come back. A binding energy is positive where the two attract. The activation energies are the highest saddle over the lone guest on its site, with and without the cost of making the vacancy, and hold at low temperature while few guests are paired. But where a vacancy costs less than the binding energy, most guests on these sites are paired in equilibrium, so the one with equilibrium vacancies counts from the pair, and equals the migration barrier. Clusters aren't allowed for. A guest that prefers another sort of site has to pay that difference too. A removed host atom goes to a reservoir at either of two limits. Each is where the host meets that pure element (hexagonal close-packed Ru; hexagonal close-packed Ti) or, if that comes first, where the other element's vacancies cost nothing. Each method has its own limits, which are named as in r²SCAN. These are outer bounds, which ignore antisites, the host's other compounds and any that the guest would form. A relaxation volume is by how much the defect would swell a free crystal, and directions are on the conventional cell's three axes.", "known_errors": "Against measurements, the main method's activation energies with equilibrium vacancies, taken at a pure element's chemical potential or midway between the two and not at these records' narrower limits, were 51% off on average (2.25 eV, and at worst 101% too high, for Mo in MoSi₂) for 10 cases in TiC, ZrC, NbC, NiAl, MoSi₂, TiSi₂, CoSi₂ and TiN, and 9 were too high. That misses our mark for the values. The other functionals erred alike. The cell's size and the search's limits explain a part. The rest, which wasn't tested, is probably that real samples are off stoichiometry, and diffuse by clusters of defects or along boundaries. So diffusion in a real film may be many decades faster. The barrier wasn't checked apart from the other terms. In tests, a final mesh 1.6 times as dense moved 9 barriers by 0.01 eV on average (0.4% of their size, and 0.03 eV at most), and 21 vacancies' formation energies by 0.03 eV on average (1.4% of their size, and 0.13 eV at most). Cells of twice the size moved 14 barriers by 0.09 eV on average (3.0% of their size, and 0.39 eV at most), and 12 vacancies' formation energies by 0.07 eV on average (2.3% of their size, and 0.29 eV at most). VASP in our DFT code's place moved 7 barriers by 0.01 eV on average (0.3% of their size, and 0.02 eV at most), and 4 vacancies' formation energies by 0.01 eV on average (0.3% of their size, and 0.02 eV at most). The search can miss a lower path or form. Of 53 routes that a test searched again, twice as hard and with other potentials, 4 ended with a saddle or a resting form over 0.1 eV lower, and 2 with one that much higher, by up to 23% of the barrier. Binding energies are less sure in proportion. The denser mesh moved 7 of them by 0.03 eV on average (9% of their size, and 0.06 eV at most), and the larger cells moved 10 by 0.04 eV (10%, and 0.14 eV at most).", "doubts": ["Some of these results are doubtful; see the notes after them."], "host": {"name": "RuTi", "structure": "CsCl type", "space_group": "Pm-3m (221)", "r²SCAN lattice constants, Å": [3.066, 3.066, 3.066], "r²SCAN bulk modulus, GPa": 229, "supercell": "108 sites, at least 13.01 Å from their images", "formation energy, eV per atom": {"r²SCAN": -0.85, "PBEsol": -0.75, "RPBE": -0.74, "optB86b-vdW": -0.76}, "r²SCAN mean Bader charges, e": {"Ru": -1.45, "Ti": 1.45}, "r²SCAN chemical potentials, in eV from the pure elements'": {"Ru-rich": {"Ru": 0.0, "Ti": -1.7}, "Ti-rich": {"Ru": -1.7, "Ti": 0.0}}}, "values": {"migration barrier, eV": {"r²SCAN": 2.53, "PBEsol": 2.56, "RPBE": 2.32, "optB86b-vdW": 2.5}, "vacancy's formation energy, eV": {"against pure Ti": {"r²SCAN": 3.86, "PBEsol": 3.66, "RPBE": 3.38, "optB86b-vdW": 3.44}, "Ru-rich": {"r²SCAN": 2.16, "PBEsol": 2.15, "RPBE": 1.9, "optB86b-vdW": 1.91}, "Ti-rich": {"r²SCAN": 3.86, "PBEsol": 3.66, "RPBE": 3.38, "optB86b-vdW": 3.44}}, "activation energy with equilibrium vacancies, eV": {"Ru-rich": {"r²SCAN": 5.01, "PBEsol": 5.22, "RPBE": 4.61, "optB86b-vdW": 4.9}, "Ti-rich": {"r²SCAN": 6.71, "PBEsol": 6.73, "RPBE": 6.09, "optB86b-vdW": 6.43}}, "binding energy of the lowest pair, eV": {"r²SCAN": -0.33, "PBEsol": -0.5, "RPBE": -0.38, "optB86b-vdW": -0.49}, "activation energy at a fixed concentration of vacancies, eV": {"r²SCAN": 2.85, "PBEsol": 3.06, "RPBE": 2.71, "optB86b-vdW": 2.99}, "r²SCAN binding energy of a pair 5.31 Å apart, partly with the quicker settings, eV": -0.37, "the path's highest hop that moves the guest": {"in which": "the guest moves 2.82 Å", "its top over the lowest pair, eV": {"r²SCAN": 1.33, "PBEsol": 1.44, "RPBE": 1.26, "optB86b-vdW": 1.43}}, "directions": "That barrier is for travel in all three dimensions.", "agreement": "r²SCAN, PBEsol, RPBE and optB86b-vdW put the migration barrier from 2.32 to 2.56 eV, a spread of 9% of r²SCAN's value."}, "rates": {"about": "Each is log₁₀ of a rate in s⁻¹, as ν exp(−E/kT) with that functional's energy. ν is 5.5 THz, the frequency in a sine-shaped well of the limiting hop's r²SCAN height, length and mass. That leaves out the entropy and the number of equivalent hops, which can add two or more decades, and an error of 0.1 eV is 0.75 decades at 400 °C.", "one pair's passages over the highest saddle": {"100 °C": {"r²SCAN": -21.4, "PBEsol": -21.8, "RPBE": -18.7, "optB86b-vdW": -21.0}, "400 °C": {"r²SCAN": -6.2, "PBEsol": -6.4, "RPBE": -4.7, "optB86b-vdW": -5.9}, "800 °C": {"r²SCAN": 0.9, "PBEsol": 0.7, "RPBE": 1.8, "optB86b-vdW": 1.0}}}, "the lowest form, in r²SCAN": {"form": "The guest is on a site of Ti, 0.0 Å from its centre. Empty site: Ti (4.3 Å from the guest).", "guest's nearest atoms' distances, Å": {"Ru": [2.72, 2.72, 2.73, 2.73, 2.73, 2.73, 2.73, 2.73], "Ti": [3.02, 3.02, 3.03, 3.03, 3.03, 3.03]}, "guest's Bader charge, e": 0.72, "guest's Bader volume, Å³": 6.4, "guest's moment, μB": 0.0, "relaxation volume, Å³": -4.6, "atoms around the guest (x y z from it, Å)": "Ru 1.56 1.59 1.56; Ru 1.56 -1.59 1.56; Ru 1.58 -1.57 -1.58; Ru 1.58 1.57 -1.58; Ru -1.58 1.57 1.58; Ru -1.58 -1.57 -1.58; Ru -1.58 -1.57 1.58; Ru -1.58 1.57 -1.58; Ti 0.01 -3.02 0.01; Ti 0.01 3.02 0.01; Ti 3.03 0.00 0.10; Ti 0.10 0.00 3.03; Ti 0.00 0.00 -3.03; Ti -3.03 0.00 0.00"}, "the highest saddle, in r²SCAN": {"on a hop in which": "an atom of Ti moves 2.87 Å", "that atom's nearest atoms' distances, Å": {"Ru": [2.36, 2.36, 2.38, 2.38]}, "guest's nearest atoms' distances, Å": {"Ru": [2.71, 2.71, 2.71, 2.71, 2.78, 2.78, 2.78, 2.78], "Ti": [3.02, 3.05, 3.06, 3.06, 3.1, 3.32]}, "guest's Bader charge, e": 0.73, "guest's Bader volume, Å³": 6.5, "guest's moment, μB": 0.0, "relaxation volume, Å³": 1.6, "atoms around the guest (x y z from it, Å)": "Ru 1.60 -1.48 1.61; Ru 1.60 -1.48 -1.61; Ru -1.59 -1.35 1.73; Ru -1.59 -1.35 -1.73; Ru 1.57 1.67 -1.57; Ru 1.57 1.67 1.57; Ru -1.58 1.67 1.57; Ru -1.58 1.67 -1.57; Ti 3.02 0.07 0.00; Ti -3.05 0.02 0.00; Ti 0.02 0.11 -3.06; Ti 0.02 0.11 3.06; Ti 0.00 3.10 0.00; Ti -1.52 -2.95 0.00"}, "path": {"about": "Energies here are r²SCAN's with the quicker settings, over form A, which is the lowest with the final ones. These hops can be repeated without end, and each round advances the guest by 2.17 Å along [1 0 -1] on average.", "forms": {"A": {"energy, eV": 0.0, "form": "The guest is on a site of Ti, 0.0 Å from its centre. Empty site: Ti (4.3 Å from the guest)."}, "B": {"energy, eV": 0.02, "form": "The guest is on a site of Ti, 0.13 Å from its centre. Empty site: Ti (2.9 Å from the guest)."}}, "hops": [{"from": "A", "to": "B", "in which": "an atom of Ti moves 2.87 Å", "top, eV": 2.51}, {"from": "B", "to": "B", "in which": "the guest moves 2.82 Å", "top, eV": 1.31}, {"from": "B", "to": "A", "in which": "an atom of Ti moves 2.87 Å", "top, eV": 2.51}]}, "notes_on_the_results": {"doubts": ["In r²SCAN the guest and a vacancy on the Ti sites still repel by 0.37 eV when 5.31 Å apart. If that comes from the cell's size, that site's solution, binding and activation energies are off by up to as much.", "A host atom's hop limits the path, and atoms can take wrong sites well under its top. Cycles with two host atoms on wrong sites weren't tried, so the barrier is an upper bound."]}, "run_times": ["r²SCAN relaxation of the perfect supercell, in our DFT code (108 atoms): 68 s on 16 vCPUs (AMD EPYC).", "r²SCAN single points at the full cutoff, on the fine mesh with a search for lower electronic states, and on the coarse mesh, in our DFT code, 2 runs (107 to 108 atoms): 961 to 984 s each on 16 vCPUs (AMD EPYC).", "single points in PBEsol, RPBE, optB86b-vdW, in our DFT code, 2 runs (107 to 108 atoms): 192 to 217 s each on 8 vCPUs (AMD EPYC).", "relaxations of a reference crystal or molecule in each functional, in our DFT code, 8 runs (2 atoms): 6 to 15 s each on 8 vCPUs (AMD EPYC).", "a search for forms and paths with the learned potential PET-OMat-S 1.0, which only proposes structures (107 atoms): 331 s on 8 vCPUs (Intel Xeon).", "a stretch of the search for the lowest path, which is many r²SCAN relaxations and elastic bands, in our DFT code (107 atoms): 68 s on one H100.", "r²SCAN single points at the full cutoff, on the fine mesh with a search for lower electronic states, and on the coarse mesh, in our DFT code, 5 runs (107 to 108 atoms): 41 to 46 s each on one H100.", "single points in PBEsol, RPBE, optB86b-vdW, in our DFT code, 2 runs (107 to 108 atoms): 13 to 35 s each on one H100.", "a search for single sites' forms with the learned potential PET-OMat-S 1.0, which only proposes structures, 2 runs (107 to 108 atoms): 39 to 243 s each on 4 vCPUs (AMD EPYC).", "r²SCAN relaxations of one site, in our DFT code, 2 runs (107 to 108 atoms): 157 to 195 s each on 8 vCPUs (AMD EPYC, Intel Xeon Platinum 8488C)."]}